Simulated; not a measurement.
{"formula": "LiRaRhF6", "space_group": "P312", "property": "band gap", "method": {"name": "HSE06, without phonons or spin–orbit coupling, but for the values that name the coupling", "program": "dft", "known_error": "In our tests on 13 compounds of Ru, Rh or Os without moments, to which it gave under 2.3 eV, HSE06's gap was always wider than the measured one, by 0.35 eV on average."}, "notes": ["If this gap lies between the filled and the empty d levels of Rh, excitations within that shell can absorb light far below it.", "HSE06's band edges were sought on its k-mesh, at points where the ground state's bands lie at or near their edges, and where its own levels pointed to a narrower gap. So a place that symmetry doesn't fix is usually taken from those bands, and is only rough.", "The change that spin–orbit coupling makes to the gap is from HSE06 made self-consistent with it.", "Coordinates of k are in the reciprocal axes of the conventional cell.", "The remaining notes are on the crystal's structure and ground state.", "Nearly all the compounds of Ra from which the hull is built are copies of like elements' compounds, so a missing competing phase is likelier than usual."], "structure": {"cell": {"a": 5.327, "c": 5.818}, "sites": [["Li", "1a", 0, 0, 0], ["Ra", "1d", "1/3", "2/3", 0.5], ["Rh", "1e", "2/3", "1/3", 0], ["F", "6l", 0.344, 0.0425, 0.8076]], "relaxed_in": "r²SCAN", "starting_structure": "a guess, made by putting other elements into another crystal's structure, with its cell estimated from like compounds, by learned potentials and a fit to DFT's volumes"}, "values": {"band_gap_eV": 4.58, "gap_type": "indirect, but nearly direct", "valence_top_at": "near k = (0.33, 0.33, 0.33)", "conduction_bottom_at": "near k = (0.34, 0.33, 0.09)", "least_direct_gap_eV": 4.6, "least_direct_gap_at": "near k = (0.34, 0.31, 0.26)", "band_gap_with_spin_orbit_eV": 4.46, "least_direct_gap_with_spin_orbit_eV": 4.47}, "ground_state": {"method": "r²SCAN", "program": "dft", "energy_above_hull_meV_per_atom": 0, "band_gap_eV": 2.69, "band_gap_with_spin_orbit_eV": 2.57, "magnetic_order": "none"}, "notes_on_the_results": {"notes": ["At their nearest, the two edges' k-points lie 0.27 Å⁻¹ apart."]}, "run_times": {"this_property": ["HSE06 single point with band energies, 2 runs (9 atoms): 26 s (48 k-points, bands at 5 k-points) and 36 s (81 k-points, bands at 7 k-points) on 16 vCPUs (Intel Xeon).", "HSE06+SOC single point with band energies (9 atoms, 48 k-points, bands at 5 k-points): 6.9 min on 32 vCPUs (Intel Xeon).", "Together these used 3.9 vCPU-hours."]}}